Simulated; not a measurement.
{"formula": "Ba2Cu6GaAl", "space_group": "R-3m", "property": "Bader charges", "method": {"name": "r²SCAN, with Bader's analysis of the density", "program": "our DFT code", "known_error": "In our tests on over 100 crystals, our DFT code's and VASP's mean charges of an element differed by 0.01 e in the median, and by about 0.3 e at most, in perchlorates, where our DFT code's match a calculation with all the electrons."}, "notes": ["A Bader charge is not an oxidation state: in a salt it's usually smaller, and in an alloy it also counts how the atoms share the space.", "Our own script averages the atoms' charges, and gives any maximum of the density on a bond between two like atoms of a non-metal or metalloid to those atoms.", "Electrons between the atoms, as in an electride, count as an atom's unless the density has a maximum there."], "values": {"mean_charges_e": {"Ba": 1.23, "Cu": -0.59, "Ga": -0.28, "Al": 1.38}, "mean_basin_volumes_Å3": {"Ba": 27.3, "Cu": 19.2, "Ga": 21.6, "Al": 10.3}}, "structure": {"cell": {"a": 6.384, "c": 17.125}, "sites": [["Ba", "6c", 0, 0, 0.2904], ["Cu", "18h", 0.1285, 0.8715, 0.1217], ["Ga", "3a", 0, 0, 0], ["Al", "3b", 0, 0, 0.5]], "relaxed_in": "r²SCAN", "starting_structure": "a calculated one from the Alexandria database"}, "ground_state": {"method": "r²SCAN", "program": "our DFT code", "energy_above_hull_meV_per_atom": 88, "magnetic_order": "none"}, "run_times": {"this_property": ["Our DFT code, r²SCAN single point with Bader charges (10 atoms, 448 k-points): 33 s on 4 vCPUs (Intel Xeon)."]}}